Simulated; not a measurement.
{"formula": "TaW3", "space_group": "Fm-3m", "property": "relaxed structure and formation energy", "method": {"name": "r²SCAN", "program": "dft", "known_error": "On alloys and other crystals with few anions or none in our tests, it missed measured formation enthalpies by 0.05 eV per atom and volumes by 1.5% on average. Its competing phases and elements may have used one too. Put on one zero, their energies agreed within 0.13 meV per atom in nine of ten, but about one magnetic run in fifty ended in another state."}, "notes": ["A learned potential took the relaxation's first steps, and DFT finished it. No distortion of lower symmetry was looked for, except any that an order of spins or orbitals brings, so the crystal may be unstable against one.", "The values with spin–orbit coupling rest on a further run, with no atom moved. All the others leave it out.", "The hull is built from a list of measured and predicted phases of these elements, in the same method. Most of those were relaxed by a learned potential and then loosely by DFT, which in a few left the potential's cell as it was.", "In our tests the cohesive energies of 22 transition metals missed by 0.4 eV per atom on average, and a compound carries its elements' errors in proportion.", "The states at the Fermi level are averaged over about 0.1 eV.", "A label such as W1 counts that element's sites, in the structure's order.", "The formation energy is relative to bcc Ta and bcc W.", "The relaxed crystal is itself among the listed phases, one from the Materials Project."], "values": {"formation_energy_eV_per_atom": -0.091, "energy_above_hull_meV_per_atom": 6, "cohesive_energy_eV_per_atom": 8.06, "band_gap_eV": 0.0, "states_at_fermi_level_per_eV_per_atom": 0.4, "unenhanced_sommerfeld_coefficient_mJ_per_K2_per_mol_of_atoms": 0.94, "density_g_per_cm3": 18.65, "volume_Å3_per_atom": 16.3, "magnetic_order": "none", "formation_energy_with_spin_orbit_eV_per_atom": -0.09, "band_gap_with_spin_orbit_eV": 0.0, "states_at_fermi_level_with_spin_orbit_per_eV_per_atom": 0.38, "dimensions_of_bonding": 3, "is_polar": false, "nearest_neighbours_Å": {"Ta–W": 2.77, "W–W": 2.77}, "neighbours": {"Ta": "14 W (8 at 2.77 and 6 at 3.19 Å)", "W1": "8 W at 2.77 Å and 6 Ta at 3.19 Å", "W2": "10 W (4 at 2.77 and 6 at 3.19 Å) and 4 Ta at 2.77 Å"}, "lowest_mixture_of_other_formulas": [{"formula": "TaW5", "space_group": "Cmmm", "share_of_atoms": 0.5, "formation_energy_eV_per_atom": -0.076, "structure_is_from": "Alexandria"}, {"formula": "TaW2", "space_group": "I4/mmm", "share_of_atoms": 0.5, "formation_energy_eV_per_atom": -0.119, "structure_is_from": "OQMD"}], "energy_above_that_mixture_meV_per_atom": 6}, "structure": {"cell": {"a": 6.39}, "sites": [["Ta", "4a", 0, 0, 0], ["W", "4b", 0.5, 0.5, 0.5], ["W", "8c", 0.25, 0.25, 0.25]], "relaxed_in": "r²SCAN", "before_relaxation": {"source": "a calculated one from the Open Quantum Materials Database", "space_group": "Fm-3m", "cell": {"a": 6.418}, "sites": [["Ta", "4a", 0, 0, 0], ["W", "4b", 0.5, 0.5, 0.5], ["W", "8c", 0.25, 0.25, 0.25]]}}, "notes_on_the_results": {"notes": ["Another structure of this formula, one from OQMD in space group Immm, lies 1 meV per atom below the crystal, which counts as a tie, and has nearly the same volume.", "No lower state came from starting with parallel spins."]}, "run_times": {"relaxation_and_ground_state": ["The learned potential PET-MAD, first guess at the structure, which DFT may not use (4 atoms): 12 s on 4 vCPUs (AMD EPYC).", "r²SCAN single point, 4 runs (4 atoms): from 5 s (5×5×5 k-mesh, spin-polarised) to 7 s (8×8×8 k-mesh, spin-polarised, light settings) on 4 vCPUs (AMD EPYC), summing to 22 s.", "r²SCAN relaxation, 2 runs (4 atoms, 4 steps): 5 s (8×8×8 k-mesh) and 11 s (15×15×15 k-mesh) on 4 vCPUs (AMD EPYC).", "r²SCAN single point with band energies (4 atoms, 9×9×9 k-mesh, bands at 132 k-points): 7 s on 4 vCPUs (AMD EPYC).", "r²SCAN single point with density of states (4 atoms, 13×13×13 k-mesh): 6 s on 4 vCPUs (AMD EPYC).", "r²SCAN+SOC single point with density of states (4 atoms, 13×13×13 k-mesh): 8 s on 16 vCPUs (AMD EPYC).", "Together these used 6.3 vCPU-minutes."]}}